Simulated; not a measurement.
{"formula": "AgBi2F12", "space_group": "P-1", "property": "magnetic ground state among collinear orders", "method": {"name": "r²SCAN+rVV10", "program": "dft", "known_error": "On insulators without a U in our tests, it told rightly whether a magnet has a net moment or is an antiferromagnet in 124 of 135, missed measured ordered moments by 0.4 μB on average, and gave an order to 9 of 22 that really have none."}, "notes": ["The moments are spins alone, and a site's is that within a sphere whose radius is about 0.4 of its atom's shortest bond.", "A label such as F3 counts that element's sites, in the structure's order.", "The values with spin–orbit coupling rest on a further run, with no atom moved and the spins started along c. All the others leave it out.", "Without a U, the gap in r²SCAN+rVV10 of a compound with moments on an open d shell can be several times too narrow."], "caution": "Some of these results are doubtful; see the notes after them.", "values": {"magnetic_order": "antiferromagnetic", "kind_of_order_is_decided_in_this_method": true, "net_moment_μB_per_formula_unit": 0.0, "site_moments_μB": {"Ag": [0.6, -0.6], "F3": [0.08, -0.08], "F4": [0.08, -0.08]}, "with_spin_orbit": {"sizes_of_spin_moments_μB": {"Ag": 0.59}}, "without_it_on_the_same_k_points": {"sizes_of_spin_moments_μB": {"Ag": 0.6}}, "list_of_orders": [{"order": "the ground state's order (spins opposed in all of the Ag–Ag pairs at 5.02 Å, all at 5.49 Å and none at 8.68 Å)", "energy_meV_per_magnetic_atom": -2.2}, {"order": "spins opposed in all of the Ag–Ag pairs at 5.02 Å, all at 5.49 Å and all at 8.68 Å", "energy_meV_per_magnetic_atom": -2.2}, {"order": "spins opposed in none of the Ag–Ag pairs at 5.02 Å, all at 5.49 Å and none at 8.68 Å", "energy_meV_per_magnetic_atom": -1.9}, {"order": "spins opposed in none of the Ag–Ag pairs at 5.02 Å, all at 5.49 Å and all at 8.68 Å", "energy_meV_per_magnetic_atom": -1.9}, {"order": "parallel spins", "energy_meV_per_magnetic_atom": 0}]}, "structure": {"cell": {"a": 5.022, "b": 5.487, "c": 8.683, "alpha": 76.92, "beta": 89.77, "gamma": 66.97}, "sites": [["Ag", "1a", 0, 0, 0], ["Bi", "2i", 0.2297, 0.5286, 0.719], ["F", "2i", 0.1843, 0.2378, 0.2784], ["F", "2i", 0.1663, 0.2659, 0.6169], ["F", "2i", 0.1941, 0.2817, 0.9347], ["F", "2i", 0.2968, 0.7497, 0.8711], ["F", "2i", 0.3142, 0.7602, 0.5342], ["F", "2i", 0.3459, 0.7023, 0.2204]], "relaxed_in": "r²SCAN+rVV10", "starting_structure": "a measured one from the Crystallography Open Database"}, "ground_state": {"method": "r²SCAN+rVV10", "program": "dft", "energy_above_hull_meV_per_atom": 0}, "notes_on_the_results": {"notes": ["By their coarse meshes of k-points, the list's energies can be several meV off.", "Its volume ends 6% smaller than in the measured structure from which it began. The calculation leaves out thermal and zero-point expansion.", "Spins are opposed in all of the Ag–Ag pairs at 5.02 Å and in all at 5.49 Å. The spins form alternating (110) layers, 4.3 Å apart.", "This is the lowest state found from nine collinear starts. The list's distances and energies, per Ag, are from rougher runs with fewer k-points, on the structure relaxed from parallel spins. With the two compared states relaxed and with the full k-points, this state lies 2.3 meV per Ag below parallel spins. The list leaves out further states, from 0.0 up."]}}